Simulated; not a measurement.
{"formula": "BaAg2Al2", "space_group": "P4/nmm", "property": "electric field gradients and quadrupole couplings", "method": {"name": "r²SCAN", "program": "dft", "known_error": "In our tests on 74 crystals, 83 quadrupole couplings of various elements lay typically 10% from the measured ones, and within 25% four times in five, though small ones can be far off."}, "notes": ["The gradients are for atoms at rest. Vzz is the tensor's principal value of largest size. A coupling is the size of eQVzz/h, for the isotope's tabulated quadrupole moment Q (Stone, IAEA, INDC(NDS)-0833, 2021). A site's number counts its element's sites in the structure's order."], "caution": "Some of these results are doubtful; see the notes after them.", "structure": {"origin_choice": 2, "cell": {"a": 4.641, "c": 11.032}, "sites": [["Ba", "2c", 0.25, 0.25, 0.2503], ["Ag", "2a", 0.75, 0.25, 0], ["Ag", "2c", 0.25, 0.25, 0.6266], ["Al", "2b", 0.75, 0.25, 0.5], ["Al", "2c", 0.25, 0.25, 0.8834]], "relaxed_in": "r²SCAN", "starting_structure": "a calculated one from the Alexandria database"}, "values": {"sites": {"Ba": {"Vzz_1e21_V_per_m2": 0.62, "asymmetry": 0.0, "isotope": "137Ba", "quadrupole_coupling_size_MHz": 3.55, "highest_NQR_line_MHz": 1.78}, "Ag1": {"Vzz_1e21_V_per_m2": 4.36, "asymmetry": 0.0}, "Ag2": {"Vzz_1e21_V_per_m2": 0.05, "asymmetry": 0.0}, "Al1": {"Vzz_1e21_V_per_m2": -0.96, "asymmetry": 0.0, "Vzz_axis": "along c", "isotope": "27Al", "quadrupole_coupling_size_MHz": 3.41, "highest_NQR_line_MHz": 1.02}, "Al2": {"Vzz_1e21_V_per_m2": 0.27, "asymmetry": 0.0, "Vzz_axis": "along c (towards a neighbouring Ag)", "isotope": "27Al", "quadrupole_coupling_size_MHz": 0.949, "highest_NQR_line_MHz": 0.285}}}, "ground_state": {"method": "r²SCAN", "program": "dft", "energy_above_hull_meV_per_atom": 94, "magnetic_order": "none"}, "notes_on_the_results": {"notes": ["By Löwdin's projections, Al1's p orbital along the axis of Vzz holds 0.82 electrons, and the two across it 0.73 each on average; Al2's p orbital along the axis of Vzz holds 0.80 electrons, and the two across it 0.80 each on average. These counts move charge from anions to cations, so they compare only between sites with like neighbours, and to about 0.03 electron. In our tests an imbalance of under 0.2 electron followed the gradient poorly.", "At Ba, Ag1 and Ag2, a coarser mesh of k-points may change the gradient by up to a quarter, or by 0.04 × 10²¹ V/m² where it is small."]}, "run_times": {"this_property": ["r²SCAN single point with electric field gradients (10 atoms, 1,620 k-points): 8 s on 16 vCPUs (AMD EPYC).", "r²SCAN single point with electric field gradients (10 atoms, 768 k-points): 13 s on 4 vCPUs (AMD EPYC).", "r²SCAN single point (10 atoms, 384 k-points): 12 s on 4 vCPUs (AMD EPYC).", "Together these used 3.8 vCPU-minutes."]}}